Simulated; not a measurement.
{"formula": "Sr2SiSe4", "space_group": "Pnma", "property": "relaxed structure and formation energy", "method": {"name": "r²SCAN+rVV10", "program": "dft"}, "notes": ["A learned potential took the relaxation's first steps, and DFT finished it. No distortion of lower symmetry was looked for, except any that an order of spins or orbitals brings, so the crystal may be unstable against one.", "The hull is built from a list of measured and predicted phases of these elements, in the same method. Most of those were relaxed by a learned potential and then loosely by DFT, which in a few left the potential's cell as it was.", "A label such as Sr1 counts that element's sites, in the structure's order.", "The formation energy is relative to fcc Sr (ferromagnetic in r²SCAN+rVV10, unlike the real metal; the moments lower that metal by about 8 meV per Sr atom), diamond Si and trigonal Se.", "The gap in r²SCAN+rVV10 is typically 20 to 30% too narrow, by our tests."], "values": {"formation_energy_eV_per_atom": -1.578, "energy_above_hull_meV_per_atom": 40, "cohesive_energy_eV_per_atom": 4.37, "band_gap_eV": 2.85, "gap_is_direct": true, "least_direct_gap_eV": 2.85, "density_g_per_cm3": 3.93, "volume_Å3_per_atom": 31.33, "magnetic_order": "none", "dimensions_of_bonding": 3, "is_polar": false, "nearest_neighbours_Å": {"Si–Se": 2.26, "Sr–Se": 3.02}, "neighbours": {"Sr1": "6 Se (2 at 3.02, 2 at 3.12 and 2 at 3.15 Å) [SrSe₆ octahedron, angles 74 to 106°]", "Sr2": "6 Se at 3.02 to 3.13 Å [SrSe₆ octahedron, angles 70 to 124°]", "Si": "4 Se (1 at 2.26, 2 at 2.28 and 1 at 2.29 Å) [SiSe₄ tetrahedron, angles 104 to 114°]", "Se1": "1 Si at 2.29 Å and 3 Sr at 3.02 Å", "Se2": "1 Si at 2.26 Å and 3 Sr (1 at 3.11 and 2 at 3.15 Å)", "Se3": "1 Si at 2.28 Å and 3 Sr (2 at 3.12 and 1 at 3.13 Å)"}, "shortest_distances_of_other_pairs_Å": {"Sr–Si": 3.77}, "lowest_mixture_of_other_formulas": [{"formula": "SrSe", "space_group": "Fm-3m", "share_of_atoms": 0.571, "formation_energy_eV_per_atom": -2.388, "structure_is_from": "the Materials Project"}, {"formula": "SiSe2", "space_group": "P2_1/c", "share_of_atoms": 0.429, "formation_energy_eV_per_atom": -0.504, "structure_is_by_analogy": true}], "energy_above_that_mixture_meV_per_atom": 2}, "structure": {"cell": {"a": 14.373, "b": 9.126, "c": 6.688}, "sites": [["Sr", "4a", 0, 0, 0], ["Sr", "4c", 0.2228, 0.25, 0.463], ["Si", "4c", 0.4043, 0.25, 0.8998], ["Se", "4c", 0.0522, 0.25, 0.726], ["Se", "4c", 0.4117, 0.25, 0.2377], ["Se", "8d", 0.1734, 0.553, 0.2711]], "relaxed_in": "r²SCAN+rVV10", "before_relaxation": {"source": "a guess, made by putting other elements into another crystal's structure, and relaxing or resizing it with learned potentials", "space_group": "Pnma", "cell": {"a": 14.744, "b": 9.007, "c": 6.712}, "sites": [["Sr", "4a", 0, 0, 0], ["Sr", "4c", 0.2229, 0.25, 0.4796], ["Si", "4c", 0.4029, 0.25, 0.9059], ["Se", "4c", 0.0481, 0.25, 0.7147], ["Se", "4c", 0.4049, 0.25, 0.2433], ["Se", "8d", 0.1707, 0.5493, 0.2732]]}}, "notes_on_the_results": {"notes": ["Through its 6 Se, Sr1 shares edges with 4 Sr and 2 Si, and corners with 4 Sr (Sr–Se–Sr 106 to 124°) and 2 Si. Through its 6 Se, Sr2 shares edges with 2 Sr and 1 Si, and corners with 8 Sr (Sr–Se–Sr 106 to 132°) and 4 Si. Through its 4 Se, Si shares edges with 3 Sr, and corners with 6 Sr.", "The crystal lies 40 meV per atom above another structure of this formula, one from our own calculations in space group P2_1. That structure has a formation energy of −1.618 eV per atom and 27.7 Å³ per atom, and is listed with 14 atoms in its primitive cell. On its own mesh of k-points, that structure's gap is 2.9 eV in r²SCAN+rVV10.", "The SiSe₂ in the mixture lies 15 meV per atom below a measured form, which is in space group Ibam (COD 2107125).", "No moments survive from a start with parallel spins.", "The band gap is direct, at a point near k = (0.09, 0, 0.44). Here k is in the reciprocal axes of the conventional cell."], "on_the_method": {"known_error": "On compounds with a large volume per atom in our tests, it missed measured formation enthalpies by 0.06 eV per atom and volumes by 1.7% on average. Its competing phases and elements may have used any of our builds. Put on one zero, their energies agreed within 0.13 meV per atom in nine of ten, but about one magnetic run in fifty ended in another state."}}, "run_times": {"relaxation_and_ground_state": ["The learned potential PET-MAD, first guess at the structure, which DFT may not use (28 atoms): 15 s on 4 vCPUs (AMD EPYC).", "r²SCAN+rVV10 single point, 2 runs (28 atoms): 18 s (48 k-points) and 21 s (12 k-points, spin-polarised) on 16 vCPUs (Intel Xeon).", "r²SCAN+rVV10 relaxation (28 atoms, 12 k-points, 5 steps): 21 s on 16 vCPUs (Intel Xeon).", "r²SCAN+rVV10 single point with band energies, 4 runs (28 atoms, 12 k-points): from 16 s (bands at 26 k-points) to 67 s (bands at 36 k-points) on 16 vCPUs, summing to 2.3 min.", "Together these used 54 vCPU-minutes."]}}